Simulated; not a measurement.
{"subject": "Diffusion of one F adatom on Cu(111)", "series": ["Adatoms on Cu(111), in which the adatom changes", "F adatoms on metals' close-packed faces, in which the substrate's metal changes"], "substrate": "The cell has Cu₆₄ and one adatom, in 10.07 × 10.07 Å at 60°, and is 21.7 Å high. It was cut from the fcc crystal (a = 3.561 Å in r²SCAN+rVV10), with close-packed rows along x, and its lowest 32 atoms are held. The clean slab was relaxed in each semilocal method, also from one random shake, which found nothing lower by over 0.02 eV. No other reconstruction was tried, whatever the real face does.", "method": {"r²SCAN+rVV10": "Plane-wave PAW in the DFT code, with a cutoff of 570 eV (the middle of a smooth one), 3 × 3 k-points centred on Γ, Gaussian smearing of 0.15 eV extrapolated to zero, and a dipole correction. Sites and saddles were run without spin, unless a test of each found a lower magnetic state. Each site and saddle is converged to 0.03 eV/Å on DFT's own forces, and each saddle's DFT curvature along its path is negative or nearly zero, unless a doubt says otherwise. Forces had an SCF tolerance of 1e-6 eV an atom, which is looser than the default. Each energy had the default, and the program's search for lower electronic states.", "PBEsol": "Converged in the same way at its own lattice constant (+0.1%), with a cutoff of 510 eV. Its points began at r²SCAN+rVV10's, and it had no search of its own for other sites or paths.", "RPBE": "Converged in the same way at its own lattice constant (+3.2%), with a cutoff of 510 eV. Its points began at r²SCAN+rVV10's, and it had no search of its own for other sites or paths.", "search": "The learned potential PET-MAD-S v1.6.0, corrected to this case's 9 r²SCAN+rVV10 points, proposed the structures. From 6 unlike places it found 2 sites and traced 2 paths between sites. Exchange with the surface's atoms isn't covered. Every energy here is DFT's, but which sites a saddle joins, and the stability of each point in other directions, rest on that corrected potential.", "left_out": "The energies have no zero-point or thermal part, and no spin–orbit coupling. The cell is neutral, and the surface has no defects but those named."}, "known_errors": ["Against 87 measured barriers on flat faces, mostly of metals, r²SCAN+rVV10's median error is 26% (0.08 eV), more often too high than too low, which misses our mark of 20%. Between cases that share an adatom or a substrate and differ by over 0.1 eV, it has the right order in 169 of 186 pairs, with a mean error of 47% of the mean difference. The measurements have errors too, and those of different laboratories sometimes differ severalfold. On the 67 that all three have, the median errors are 25% in r²SCAN+rVV10, 26% in PBEsol and 19% in RPBE.", "Against 26 measured adsorption energies of metal atoms, nearly all on metals, r²SCAN+rVV10's median error is 26% (0.53 eV; always guessing the measured median gives 15%), and it binds too strongly in 21. That misses our mark of 10%.", "A harder search from other starts, begun on another potential, was made for 24 random cases of this sort. It changed none of 31 barriers by over 0.03 eV, and 2 more had a value in only one of the searches. Rearranged structures are only met by chance, and it met one over 0.1 eV below the usual search's lowest in 1 of those cases. In one its lowest site was 1.6 eV (20%) higher.", "In 15 random cases on flat metals, two more layers with a finer k-mesh and more vacuum changed barriers by a mean of 0.01 eV (2% of their mean size) and at most 0.03 eV, and adsorption energies by a mean of 0.04 eV (1% or less of their mean size) and at most 0.14 eV. In 1 case the larger cell gave no barrier. In one more the two cells' lowest sites were unlike structures, 2.8 eV apart.", "In 11 random cases on flat metals, a wider cell changed barriers by a mean of 0.01 eV (3% of their mean size) and at most 0.07 eV, and adsorption energies by a mean of 0.04 eV (1% of their mean size) and at most 0.11 eV. In one more the two cells' lowest sites were unlike structures, 1.1 eV apart."], "meanings": "An adsorption energy is from the clean slab and the free atom, and is negative where the atom binds. A barrier for hopping is the highest saddle on the lowest route that was found from the adatom's lowest site to a copy of it, less that site's energy. A structure counts as rearranged, and not as a site, if an atom of the slab has left its place, or if the adatom lies over 2 Å below where it would touch the slab from above (by covalent radii).", "energies_eV": {"barrier for hopping, in the easiest direction": {"r²SCAN+rVV10": 0.118, "PBEsol": 0.099, "RPBE": 0.068}, "adsorption energy": {"r²SCAN+rVV10": -3.974, "PBEsol": -4.133, "RPBE": -3.57}}, "agreement_between_methods": ["The barrier for hopping spans 0.050 eV among these 3 methods, or 53% of their mean size.", "The adsorption energy spans 0.563 eV among these 3 methods, or 14% of their mean size.", "They agree on the sign of each energy that more than one of them gives."], "rates_per_second": {"about": "At 25, 100, 250 and 400 °C, for crossing one copy of that saddle from the site that its barrier counts from, by transition-state theory with no tunnelling or recrossing. Every method takes r²SCAN+rVV10's prefactors, which treat the adatom alone, on a held slab, as a quantum harmonic oscillator. The prefactors haven't been checked against measurements, and an error of 0.1 eV in a barrier changes a rate 49-fold at 25 °C and 5.6-fold at 400 °C.", "hopping, in the easiest direction": {"prefactor": "3.6e12, 3.6e12, 3.7e12, 3.7e12 (from vibrations of 5.3, 5.3 and 10.0 THz at the site, and 7.0 and 10.8 THz across the saddle)", "note": "The barrier is under 3 kT from 25 °C in RPBE, and from 250 °C in r²SCAN+rVV10 and PBEsol. The motion is then no longer by separate hops, and the rate is only a scale.", "r²SCAN+rVV10": "3.7e10, 9.3e10, 2.7e11, 4.8e11", "PBEsol": "7.7e10, 1.7e11, 4.1e11, 6.6e11", "RPBE": "2.6e11, 4.4e11, 8.1e11, 1.1e12", "fastest_over_slowest": "7, 4.7, 3, 2.4"}}, "routes_in_r²SCAN+rVV10": {"barrier for hopping, in the easiest direction": "Routes of this height span the whole plane. On the corrected potential one of them has 2 moves, of 1.5 and 1.5 Å, and advances by (-1.3, -2.2) Å."}, "sites_and_saddles_in_r²SCAN+rVV10": {"lowest site": {"place": "an fcc hollow (above no atom of the second layer)", "nearest_neighbours_A": "1 Cu at 2.05, 2 Cu at 2.06", "height_over_the_clean_slab's_outermost_atom_A": 1.43, "most_displaced_atom_of_the_slab": "Cu, by 0.08 Å", "adatom's_Bader_charge_e": -0.72, "adatom's_Hirshfeld_moment_muB": 0.0, "change_in_the_work_function_eV": 0.17, "atoms_around_the_adatom_A": "F 0.00 0.00 0.00; Cu 0.00 1.52 -1.38; Cu 1.32 -0.76 -1.38; Cu -1.32 -0.76 -1.38; Cu -2.55 1.47 -1.45; Cu 0.00 -2.94 -1.45; Cu 2.55 1.47 -1.45; Cu 0.00 -1.44 -3.44; Cu 1.25 0.72 -3.44; Cu -1.25 0.72 -3.44; Cu -1.27 3.65 -1.43; Cu -3.79 -0.73 -1.43; Cu 1.27 3.65 -1.43; Cu 3.79 -0.73 -1.43; Cu 2.53 -2.92 -1.43; Cu -2.53 -2.92 -1.43"}, "saddle of the hop": {"energy_over_the_lowest_site_eV": 0.118, "place": "a bridge", "nearest_neighbours_A": "2 Cu at 1.98", "height_over_the_clean_slab's_outermost_atom_A": 1.54, "most_displaced_atom_of_the_slab": "Cu, by 0.09 Å", "adatom's_Bader_charge_e": -0.72, "adatom's_Hirshfeld_moment_muB": 0.0, "change_in_the_work_function_eV": 0.25, "adatom's_rough_share_of_the_motion_along_the_path": 0.97, "atoms_around_the_adatom_A": "F 0.00 0.00 0.00; Cu -0.70 1.12 -1.48; Cu 0.62 -1.17 -1.48; Cu 1.87 1.08 -1.54; Cu -1.97 -1.14 -1.55; Cu 0.58 0.33 -3.54; Cu 0.59 3.27 -1.55; Cu 3.13 -1.12 -1.55; Cu -3.21 1.07 -1.55; Cu -0.68 -3.32 -1.55; Cu -0.67 -1.84 -3.55; Cu -1.93 0.34 -3.55; Cu -1.94 3.26 -1.54; Cu 1.85 -3.31 -1.54"}, "other site 1": {"energy_over_the_lowest_site_eV": 0.037, "place": "an hcp hollow (above an atom of the second layer)", "nearest_neighbours_A": "3 Cu at 2.07", "height_over_the_clean_slab's_outermost_atom_A": 1.47, "most_displaced_atom_of_the_slab": "Cu, by 0.07 Å", "adatom's_Bader_charge_e": -0.72, "adatom's_Hirshfeld_moment_muB": 0.0, "change_in_the_work_function_eV": 0.19, "atoms_around_the_adatom_A": "F 0.00 0.00 0.00; Cu -1.30 0.75 -1.42; Cu 0.00 -1.50 -1.42; Cu 1.30 0.75 -1.42; Cu 0.00 2.94 -1.49; Cu -2.55 -1.47 -1.49; Cu 2.55 -1.47 -1.49; Cu 0.00 0.00 -3.48; Cu -2.53 2.92 -1.47; Cu -1.26 -3.65 -1.47; Cu -3.79 0.73 -1.47; Cu 1.26 -3.65 -1.47; Cu 2.53 2.92 -1.47; Cu 3.79 0.73 -1.47"}}, "clean_surface": {"work_function_eV": {"r²SCAN+rVV10": 4.93, "PBEsol": 4.93, "RPBE": 4.6}, "top_layer's_d_band_centre_from_the_Fermi_level_eV": {"r²SCAN+rVV10": {"Cu": -2.63}}}, "free_atom": {"moment_muB": {"r²SCAN+rVV10": 1.0, "PBEsol": 1.0, "RPBE": 1.0}}, "run_times": ["r²SCAN+rVV10 relaxation of a bulk metal in the DFT code (1 atoms): 8 s on 8 vCPUs (AMD EPYC).", "r²SCAN+rVV10 relaxation of a clean slab (64 atoms): 268 s on 16 vCPUs (AMD EPYC).", "search for sites and paths on the learned potential PET-MAD-S v1.6.0 (65 atoms): 109 s on 8 vCPUs (AMD EPYC).", "r²SCAN+rVV10 single points that steer the search in the DFT code, 2 runs (65 atoms): 47 to 176 s each on 16 vCPUs (AMD EPYC).", "search for sites and paths on the learned potential PET-MAD-S v1.6.0, corrected to the DFT points so far, 2 runs (65 atoms): 125 to 166 s each on 8 vCPUs (AMD EPYC).", "r²SCAN+rVV10 points that settle a minimum, and its search for lower states, in the DFT code, 2 runs (65 atoms): 393 to 574 s each on 16 vCPUs (AMD EPYC, Intel Xeon).", "r²SCAN+rVV10 points that settle a saddle, and its search for lower states, in the DFT code (65 atoms): 811 s on 16 vCPUs (Intel Xeon).", "r²SCAN+rVV10 single point of a clean slab, with the search for lower states, in the DFT code (64 atoms): 580 s on 16 vCPUs (AMD EPYC).", "r²SCAN+rVV10 states of a free atom in the DFT code (1 atoms): 36 s on 8 vCPUs (AMD EPYC).", "r²SCAN+rVV10 single points for the adatom's vibrations in the DFT code, 2 runs (65 atoms): 260 to 491 s each on 16 vCPUs (AMD EPYC, Intel Xeon).", "PBEsol relaxation of a bulk metal in the DFT code (1 atoms): 7 s on 8 vCPUs (AMD EPYC).", "PBEsol relaxation of a clean slab, 2 runs (64 atoms): 11 to 136 s each on 16 vCPUs (AMD EPYC).", "PBEsol single point of a clean slab, with the search for lower states, in the DFT code (64 atoms): 223 s on 16 vCPUs (AMD EPYC).", "PBEsol states of a free atom in the DFT code (1 atoms): 11 s on 8 vCPUs (AMD EPYC).", "PBEsol points that settle a minimum, and its search for lower states, in the DFT code, 2 runs (65 atoms): 316 to 627 s each on 16 vCPUs (AMD EPYC, Intel Xeon 6975P-C).", "PBEsol points that settle a saddle, and its search for lower states, in the DFT code (65 atoms): 668 s on 16 vCPUs (Intel Xeon Platinum 8488C).", "RPBE relaxation of a bulk metal in the DFT code (1 atoms): 6 s on 8 vCPUs (AMD EPYC).", "RPBE relaxation of a clean slab, 2 runs (64 atoms): 14 to 157 s each on 16 vCPUs (AMD EPYC).", "RPBE single point of a clean slab, with the search for lower states, in the DFT code (64 atoms): 282 s on 16 vCPUs (AMD EPYC).", "RPBE states of a free atom in the DFT code (1 atoms): 22 s on 8 vCPUs (AMD EPYC 9755).", "RPBE points that settle a minimum, and its search for lower states, in the DFT code, 2 runs (65 atoms): 282 to 745 s each on 16 vCPUs (AMD EPYC, Intel Xeon).", "RPBE points that settle a saddle, and its search for lower states, in the DFT code (65 atoms): 545 s on 16 vCPUs (AMD EPYC 9755)."]}